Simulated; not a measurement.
{"material": "amorphous Hf₀.₉Si₀.₁O₂ on monolayer MoSe₂", "family": "amorphous insulators on monolayer channels", "design": {"channel": "MoSe2", "host": "Hf", "guest": "Si", "share": 0.1, "nitrogen": 0}, "what": "one cell of amorphous Hf₀.₉Si₀.₁O₂", "formula": "Hf30O66Si3", "method": "Quenched from the melt with the learned potential PET-MAD, which also gave the vibrations, and relaxed with its cell in r²SCAN (our DFT code). The gap with vibrations is from one snapshot, so its difference from the gap at rest is noisy. A gap is at Γ. It passes over one filled level for every 20 anions, and up to as many empty ones that are spread over fewer than ten atoms. The optical permittivity is from r²SCAN in VASP.", "check_against_measurements": {"summary": "This method failed its check, against 20 barriers for holes by photoemission on MoS₂ and WS₂ of one or more layers. A change of insulator was 1.31 eV off (root mean square), where 0.5 was allowed and predicting no change gives 1.28. The values were 1.0 eV off, and the worst, one each of TiO₂ and ZnO, 2.5 eV. Three changes of channel on silica were 0.95 eV off, against 0.57. Six conduction edges by internal photoemission were from 0.4 eV too low to 1.4 eV too high. These figures are from before hydrogen was tethered to the anions in the melt. The channel's gap, which the barrier for electrons subtracts, is unchecked, as are the density, the permittivity and the bonds.", "properties": {}}, "caveats": ["By our own rule, a cell is partly crystallised if its cations' strongest Bragg peak is over half a perfect crystal's. Glassy ones have 0.15 to 0.4 of it, and some lie between.", "The hybrid's gaps of these glasses can miss those of real films by about 2 eV either way. Silica's is 9.9 eV against a measured 8.9 (Afanas'ev and Stesmans, 2000)."], "quench_ps": 13.8, "partly_crystallised": false, "density_g_cm3": 8.204, "optical_permittivity_zz": 3.857, "gap_ev": {"r2scan": 4.918, "hse06": 6.011, "dielectric_dependent_pbe0": 6.853, "dielectric_dependent_pbe0_with_vibrations": 6.474}, "cations": {"Hf": {"anions_around": 6.233, "median_bond_angstrom": 2.09}, "Si": {"anions_around": 4.0, "median_bond_angstrom": 1.632}}, "largest_force_left_ev_angstrom": 0.034, "structure_from_learned_potential": {"lattice_angstrom": [[10.977, 0.0, 0.0], [0.0, 10.977, 0.0], [0.0, 0.0, 10.977]], "sites_fractional": [["Hf", 0.1891, 0.9568, 0.7292], ["Hf", 0.1772, 0.7934, 0.178], ["Hf", 0.1157, 0.2438, 0.6905], ["Hf", 0.3069, 0.5246, 0.0512], ["Hf", 0.1954, 0.5916, 0.398], ["O", 0.6656, 0.5731, 0.9309], ["O", 0.8857, 0.404, 0.8685], ["Hf", 0.8857, 0.6847, 0.2308], ["O", 0.8606, 0.5589, 0.6307], ["O", 0.7581, 0.3765, 0.4397], ["O", 0.3077, 0.7043, 0.3111], ["O", 0.9651, 0.1969, 0.7806], ["O", 0.92, 0.9544, 0.8604], ["Hf", 0.1094, 0.0821, 0.2697], ["O", 0.4961, 0.8849, 0.3399], ["O", 0.8574, 0.846, 0.3198], ["O", 0.4119, 0.6871, 0.7149], ["O", 0.8376, 0.6045, 0.4036], ["Si", 0.8945, 0.126, 0.496], ["O", 0.6342, 0.8169, 0.6237], ["O", 0.5354, 0.7803, 0.8883], ["O", 0.2737, 0.5424, 0.5602], ["Hf", 0.7883, 0.9925, 0.2288], ["O", 0.9997, 0.0452, 0.4305], ["Hf", 0.0851, 0.4615, 0.8579], ["O", 0.449, 0.0343, 0.6268], ["Hf", 0.2291, 0.6831, 0.6849], ["Hf", 0.7211, 0.6701, 0.5475], ["O", 0.4478, 0.543, 0.1846], ["O", 0.4471, 0.2019, 0.3409], ["O", 0.8785, 0.7057, 0.0508], ["O", 0.0591, 0.2555, 0.2744], ["O", 0.2036, 0.1015, 0.609], ["O", 0.8005, 0.1396, 0.381], ["O", 0.1918, 0.3059, 0.8475], ["Hf", 0.4388, 0.0284, 0.2461], ["Hf", 0.4772, 0.8674, 0.7119], ["O", 0.6001, 0.6237, 0.4083], ["O", 0.2899, 0.3035, 0.5759], ["O", 0.8152, 0.0601, 0.6007], ["Hf", 0.6371, 0.2275, 0.3857], ["O", 0.9491, 0.0469, 0.1677], ["O", 0.1645, 0.1175, 0.093], ["O", 0.3132, 0.9073, 0.1688], ["Hf", 0.0041, 0.8574, 0.4781], ["Hf", 0.3086, 0.1812, 0.9668], ["Hf", 0.571, 0.1605, 0.7311], ["O", 0.2253, 0.5664, 0.8295], ["Hf", 0.0531, 0.4202, 0.2163], ["O", 0.6567, 0.5777, 0.694], ["O", 0.526, 0.7879, 0.1152], ["Hf", 0.4122, 0.3761, 0.2565], ["O", 0.6236, 0.0825, 0.2564], ["O", 0.851, 0.8022, 0.569], ["O", 0.7949, 0.7603, 0.8347], ["O", 0.2972, 0.8491, 0.6259], ["O", 0.054, 0.4687, 0.4029], ["Hf", 0.7893, 0.9162, 0.7107], ["Hf", 0.6821, 0.7454, 0.0162], ["O", 0.1334, 0.7929, 0.8032], ["O", 0.3525, 0.9307, 0.8415], ["O", 0.6969, 0.6548, 0.1936], ["O", 0.5545, 0.2174, 0.5495], ["O", 0.4268, 0.4319, 0.4316], ["O", 0.427, 0.0538, 0.0551], ["Hf", 0.9245, 0.4336, 0.521], ["Si", 0.373, 0.4282, 0.5686], ["Hf", 0.8046, 0.5653, 0.8113], ["O", 0.1039, 0.8879, 0.3128], ["O", 0.2786, 0.0675, 0.358], ["O", 0.9611, 0.2493, 0.5433], ["O", 0.7398, 0.9078, 0.0832], ["O", 0.8761, 0.4828, 0.2096], ["O", 0.6037, 0.3569, 0.2549], ["O", 0.9814, 0.614, 0.8422], ["O", 0.2884, 0.7087, 0.0411], ["O", 0.1126, 0.7082, 0.5182], ["O", 0.6321, 0.9932, 0.775], ["Hf", 0.7108, 0.4988, 0.302], ["Hf", 0.0119, 0.066, 0.9866], ["Hf", 0.3999, 0.8653, 0.0029], ["Si", 0.8539, 0.2571, 0.8591], ["O", 0.0702, 0.6471, 0.2443], ["O", 0.4591, 0.4388, 0.684], ["O", 0.2374, 0.4635, 0.2552], ["O", 0.429, 0.4815, 0.939], ["O", 0.8802, 0.1945, 0.9903], ["O", 0.7202, 0.2441, 0.7992], ["Hf", 0.5109, 0.5673, 0.8078], ["Hf", 0.9776, 0.7853, 0.9103], ["O", 0.0726, 0.8721, 0.044], ["Hf", 0.4934, 0.7142, 0.2809], ["O", 0.4351, 0.1954, 0.8375], ["Hf", 0.3592, 0.1416, 0.5122], ["O", 0.0342, 0.9301, 0.6361], ["O", 0.1208, 0.4625, 0.0432], ["O", 0.3435, 0.3132, 0.0951], ["O", 0.1628, 0.0792, 0.8666], ["O", 0.0577, 0.418, 0.6695]]}, "structure_after_r2scan": {"lattice_angstrom": [[10.834, 0.167, -0.192], [0.167, 11.269, 0.18], [-0.192, 0.18, 10.776]], "sites_fractional": [["Hf", 0.1855, 0.9549, 0.718], ["Hf", 0.1812, 0.7885, 0.1838], ["Hf", 0.1136, 0.2313, 0.6975], ["Hf", 0.3014, 0.5315, 0.0433], ["Hf", 0.2059, 0.5761, 0.4035], ["O", 0.663, 0.5947, 0.9277], ["O", 0.8804, 0.4127, 0.8725], ["Hf", 0.8867, 0.6778, 0.2334], ["O", 0.8669, 0.5632, 0.6351], ["O", 0.7599, 0.3768, 0.4506], ["O", 0.3108, 0.6951, 0.3205], ["O", 0.9547, 0.2033, 0.796], ["O", 0.9178, 0.9583, 0.8556], ["Hf", 0.1142, 0.0731, 0.2569], ["O", 0.5049, 0.868, 0.3392], ["O", 0.8692, 0.8406, 0.3119], ["O", 0.4195, 0.6887, 0.7447], ["O", 0.8404, 0.5954, 0.4059], ["Si", 0.902, 0.1348, 0.4757], ["O", 0.6302, 0.8154, 0.618], ["O", 0.5485, 0.8332, 0.8938], ["O", 0.2639, 0.5352, 0.5887], ["Hf", 0.7959, 0.9941, 0.2306], ["O", 0.9975, 0.0407, 0.4154], ["Hf", 0.0828, 0.4588, 0.8571], ["O", 0.4429, 0.035, 0.6264], ["Hf", 0.2347, 0.6856, 0.6924], ["Hf", 0.7218, 0.6709, 0.5446], ["O", 0.4509, 0.5375, 0.1904], ["O", 0.4454, 0.2024, 0.3415], ["O", 0.8751, 0.7179, 0.0511], ["O", 0.0791, 0.2472, 0.2708], ["O", 0.1934, 0.0981, 0.596], ["O", 0.8184, 0.1698, 0.3495], ["O", 0.1935, 0.3044, 0.8564], ["Hf", 0.4424, 0.0185, 0.2568], ["Hf", 0.4849, 0.8722, 0.7137], ["O", 0.5999, 0.6091, 0.4113], ["O", 0.2823, 0.296, 0.5943], ["O", 0.8044, 0.0719, 0.567], ["Hf", 0.6418, 0.2206, 0.393], ["O", 0.9519, 0.0425, 0.1542], ["O", 0.163, 0.1146, 0.0755], ["O", 0.3135, 0.9044, 0.1749], ["Hf", 0.0075, 0.8533, 0.4698], ["Hf", 0.3082, 0.1872, 0.9695], ["Hf", 0.5727, 0.1639, 0.7331], ["O", 0.2272, 0.5617, 0.8433], ["Hf", 0.0563, 0.411, 0.2176], ["O", 0.6568, 0.5786, 0.6906], ["O", 0.5202, 0.773, 0.1097], ["Hf", 0.4091, 0.3733, 0.2561], ["O", 0.6271, 0.0696, 0.2856], ["O", 0.847, 0.8036, 0.5495], ["O", 0.8044, 0.7681, 0.8167], ["O", 0.2996, 0.8447, 0.6242], ["O", 0.0622, 0.4595, 0.4064], ["Hf", 0.8024, 0.9219, 0.6885], ["Hf", 0.6798, 0.7591, 0.0174], ["O", 0.1317, 0.7928, 0.7964], ["O", 0.3391, 0.9317, 0.839], ["O", 0.698, 0.6543, 0.1975], ["O", 0.5469, 0.221, 0.5525], ["O", 0.38, 0.4369, 0.4337], ["O", 0.4293, 0.0497, 0.0645], ["Hf", 0.9266, 0.4355, 0.525], ["Si", 0.3583, 0.4186, 0.5821], ["Hf", 0.8081, 0.5805, 0.8144], ["O", 0.1138, 0.8883, 0.3148], ["O", 0.2847, 0.061, 0.3575], ["O", 0.9712, 0.2446, 0.5408], ["O", 0.7274, 0.9164, 0.0914], ["O", 0.8776, 0.4798, 0.2102], ["O", 0.6022, 0.353, 0.2658], ["O", 0.9876, 0.6163, 0.8574], ["O", 0.2875, 0.7102, 0.0439], ["O", 0.1192, 0.7053, 0.5179], ["O", 0.649, 0.0028, 0.756], ["Hf", 0.7114, 0.4924, 0.3018], ["Hf", 0.0018, 0.0777, 0.9683], ["Hf", 0.3966, 0.8751, 0.0051], ["Si", 0.8427, 0.2725, 0.867], ["O", 0.073, 0.6492, 0.2518], ["O", 0.4661, 0.4231, 0.6849], ["O", 0.2356, 0.4693, 0.2428], ["O", 0.4389, 0.4808, 0.951], ["O", 0.8664, 0.2033, 0.9997], ["O", 0.7082, 0.2635, 0.8009], ["Hf", 0.515, 0.547, 0.8061], ["Hf", 0.9816, 0.7899, 0.9097], ["O", 0.079, 0.8709, 0.0416], ["Hf", 0.4933, 0.7038, 0.2794], ["O", 0.4346, 0.186, 0.8401], ["Hf", 0.3537, 0.1451, 0.5112], ["O", 0.0134, 0.9316, 0.6331], ["O", 0.1156, 0.4551, 0.0429], ["O", 0.344, 0.3104, 0.0956], ["O", 0.1521, 0.0871, 0.8386], ["O", 0.0515, 0.4066, 0.6761]]}, "run_times": ["r²SCAN and HSE06 on the channel in our DFT code, 2 runs (3 to 12 atoms): 10 to 58 s each on 16 vCPUs (AMD EPYC).", "melt, quench and vibrations of the glass with PET-MAD, 6 runs (99 atoms): 1,576 to 2,757 s each on 4 vCPUs (AMD EPYC).", "r²SCAN relaxation of the glass in our DFT code, 6 runs (99 atoms): 158 to 299 s each on 16 vCPUs (AMD EPYC, Intel Xeon).", "levels of the glass in our DFT code, once with HSE06 and twice with dielectric-dependent PBE0, 6 runs (99 atoms): 419 to 753 s each on 16 vCPUs (AMD EPYC, Intel Xeon).", "melt and quench of the film with PET-MAD, 16 runs (132 atoms): 830 to 1,833 s each on 4 vCPUs (AMD EPYC, Intel Xeon).", "relaxation of the sheet on the film with PET-MAD and D3, 16 runs (168 atoms): 547 to 897 s each on 4 vCPUs (AMD EPYC).", "r²SCAN+rVV10 relaxation of the stack in our DFT code, 16 runs (168 atoms): 97 to 411 s each on 16 vCPUs (AMD EPYC, Intel Xeon)."]}